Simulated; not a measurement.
{"formula": "Y2PtTe", "space_group": "R-3m", "property": "optical response and colour of a metal", "method": {"name": "r²SCAN+rVV10", "program": "dft", "known_error": "In our tests on 21 metals, its reflectance near 633 nm missed the measured one by 4 percentage points in the median, but by 19 to 28 in copper, TiN and AuAl₂, and in an earlier test by 38 in VN."}, "notes": ["The spectrum is that of independent particles, without local fields or spin–orbit coupling. The free electrons' damping isn't calculated, but taken as 0.1 eV. The transitions between bands are smeared by 0.1 eV, and their lifetimes, which would smooth peaks and dips, are left out.", "A reflectance is a flat surface's at normal incidence, and the colour is that of its mirror reflection in daylight. They and ε are means over polarisations. The film is free-standing and has that mean ε, and the sunlight is AM1.5G. The sphere is far smaller than the wavelength, and a value for a range is a mean over photon energy. The dip is the lowest clear local minimum from 390 to 750 nm, and its place is only rough.", "The lowest plasmon is taken as the first energy at which ε₁ rises through zero with an ε₂ under 2, or under 5 if that zero is sharp. The strongest peak of energy loss can lie far higher. Over 8 eV ε₁ often grazes zero, so the plasmon can be many eV wide, and another zero could have counted. Its energy hasn't been tested against measurement."], "structure": {"cell": {"a": 4.13, "c": 21.715}, "sites": [["Y", "6c", 0, 0, 0.2626], ["Pt", "3a", 0, 0, 0], ["Te", "3b", 0, 0, 0.5]], "relaxed_in": "r²SCAN+rVV10", "starting_structure": "a calculated one from the Alexandria database"}, "values": {"unscreened_plasma_energy_of_free_electrons_eV": 3.04, "least_unscreened_plasma_energy_over_polarisations_eV": 2.8, "polarisation_of_plasmon_and_onset": "along c", "lowest_plasmon_eV": 14.29, "interband_onset_eV": null, "reflectance_percent": {"450 nm": 30, "550 nm": 21, "633 nm": 37, "650 nm": 40}, "permittivity_at_633_nm": {"ε1": -0.08, "ε2": 4.6}, "dip_in_reflectance": {"wavelength_nm": 560, "reflectance_percent": 20}, "interband_ε2": {"0.5 eV": 41, "0.75 eV": 26, "1 eV": 14, "1.25 eV": 16, "1.5 eV": 15, "2 eV": 4.0, "3 eV": 7.2, "5 eV": 7.6}, "plasmonic_quality_−ε1/ε2_at_633_nm": 0.02, "colour_CIELAB": {"L*": 57, "a*": 13, "b*": -8, "C*": 16}, "sunlight_absorbed_by_an_opaque_piece_percent": 56, "daylight_through_a_10_nm_film_percent": 64, "width_of_hyperbolic_range_eV": 0.0, "absorption_of_a_small_sphere_in_water_um2_per_um3": {"400 to 700 nm": 15, "700 to 1350 nm": 10}, "mean_interband_ε2_from_800_to_2500_nm": 20}, "ground_state": {"method": "r²SCAN+rVV10", "program": "dft", "energy_above_hull_meV_per_atom": 64, "magnetic_order": "none"}, "notes_on_the_results": {"notes": ["The free electrons' plasma energy is 3.04 eV (2.8 across c and 3.5 along c). The plasmon is given for light polarised along c, where the crystal conducts best. That polarisation's ε₁ first rises through zero at 1.04 eV, but with an ε₂ of 15 that is too damped to count as a plasmon. The lowest zero that is sharp, or has little loss, is the plasmon at 14.29 eV. By axis, the lowest plasmons are: 2.08 eV (a zero at 1.16 eV is too damped) across c and none under 8 eV (a zero at 1.04 eV is too damped) along c.", "Up to 8 eV, the mean ε₂ of the transitions between bands has local peaks of 16 at 3.7 eV and 9.2 at 5.8 eV. For light polarised along c, the ε₂ of the transitions between bands is already over 1 at 0.3 eV, the lowest energy that is looked at, so no onset is given. A clear window, in which it stays under 1 just above the plasmon, is looked for only where the plasmon lies under 5 eV.", "At 633 nm, by axis, ε is −2.4 + 5.0i across c and 4.7 + 3.9i along c. Depending on the polarisation, it reflects 45% across c and 21% along c, a contrast of 24 points.", "Between 0.5 and 5 eV, a small sphere of it in water absorbs with its most prominent peak at 1.98 eV, where its cross-section for each volume is 31 μm² per μm³ and ε is −2.0 + 4.7i for the polarisation that absorbs most. By 5 eV that cross-section has risen further, to 50. The sphere's plasmon needs ε₁ near −3.5 and a small ε₂.", "From 1.60 eV to 2.07 eV, ε₁ is negative for one polarisation and positive for another, and that is the widest of several such stretches. But to count as hyperbolic it has to be larger in size than ε₂ in both, and no such range is 0.05 eV wide. Within that stretch it comes nearest at 1.82 eV, where ε is −4.9 + 7.8i across c and 3.0 + 4.7i along c."]}, "run_times": {"this_property": ["r²SCAN+rVV10 single point with independent-particle optics (4 atoms, 578 k-points, 289-point k-mesh for the optics, 74 bands, k·p interpolation between the k-points): 44 s on 4 vCPUs (Intel Xeon)."]}}